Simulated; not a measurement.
{"formula": "LuNiSi3", "space_group": "Cmmm", "property": "sound speeds, the Debye temperature, and rough estimates of the thermal conductivity", "method": {"name": "Christoffel's equation for sound, starting from the crystal as relaxed in AM05", "program": "VASP 6.6.1", "run_in": "AM05", "by_quantity": ["Debye temperature, longitudinal speed of sound, transverse speed of sound: AM05, from the elastic constants"], "in_general": "The elastic constants, from strained cells in the ground state's own method, give the speeds and the Debye temperature. Cahill's model gives the conductivity of a glass, and Slack's formula a rough one for the crystal, with no scattering calculated and the anharmonicity guessed from Poisson's ratio. In our test on 51 measured crystals, with r²SCAN's elastic constants, Slack's was typically off by a factor of 2.6, either way. The ground state's own program gives the stresses. Our own scripts fit the elastic constants to them, and apply the published formulas."}, "values": {"longitudinal_sound_speed_of_a_polycrystal_in_km/s": 6.16, "shear_sound_speed_of_a_polycrystal_in_km/s": 3.66, "Debye_mean_of_the_sound_speeds_in_km/s": 4.04, "highest_sound_speed_in_any_direction_in_km/s": 6.91, "lowest_sound_speed_in_any_direction_in_km/s": 3.5, "acoustic_impedance_of_a_polycrystal_in_MRayl": 42.4, "Debye_temperature_from_the_elastic_constants_in_K": 485, "least_lattice_thermal_conductivity_at_300_K_by_Cahill's_model_in_W/(m_K)": 1.04, "lattice_thermal_conductivity_at_300_K_by_Slack's_formula_in_W/(m_K)": null}, "structure": {"cell": {"a": 3.855, "b": 20.705, "c": 3.837}, "sites": [["Lu", "4i", 0, 0.1695, 0], ["Ni", "4j", 0, 0.3883, 0.5], ["Si", "4i", 0, 0.4434, 0], ["Si", "4j", 0, 0.0567, 0.5], ["Si", "4j", 0, 0.2818, 0.5]], "relaxed_in": "AM05", "starting_structure": "a calculated one, made by putting other elements into a structure from the Materials Project or the Crystallography Open Database and relaxing it with the learned potential PET-OMat"}, "notes_on_the_results": {"notes": ["Sound, from the elastic constants by VASP's AM05: in a polycrystal 6.16 km/s lengthwise and 3.66 in shear, from a bulk modulus of 138 GPa, a shear modulus of 92.4 GPa and a density of 6.89 g/cm³. Its acoustic impedance is 42.4 MRayl.", "The three waves' speeds in km/s are 6.14, 3.73 and 3.53 along a; 6.91, 3.73 and 3.50 along b; 5.76, 3.53 and 3.50 along c. Over all directions they range from 3.50 to 6.91.", "Debye temperature: 485 K, from a mean speed of 4.04 km/s, which is over the single crystal's directions and weights the slowest waves most.", "Cahill's model gives 1.04 W/(m K) at 300 K for the conductivity that its lattice would have as a glass, which is roughly the least that it could have.", "In AM05 it is a metal, whose electrons carry and scatter heat, so Slack's estimate is left out."]}, "run_times": {"this_calculation": ["The learned potential PET-OMat, finite-difference Hessian to precondition DFT's relaxation, 6 runs (10 atoms): 8 to 9 s each on 4 vCPUs (Intel Xeon), summing to 50 s.", "VASP, AM05 relaxation in a fixed cell for the elastic constants, 6 runs (10 atoms, 15×15×15 k-mesh): from 81 min (5 steps) to 5.4 h (4 steps) on 16 vCPUs, summing to 19 h.", "Together these used 301 vCPU-hours."]}}